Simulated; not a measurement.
{"formula": "NaCu3Te2", "space_group": "R-3m", "property": "dielectric response", "method": {"name": "r²SCAN perturbation theory, at 0 K", "program": "dft", "known_error": "In our tests against measurements, in r²SCAN, electronic permittivities over 5, in transition metals' compounds, were typically 16% too high (12 crystals), and static ones from 20 to 40 were 16% off (20, mostly measured at room temperature)."}, "notes": ["In our tests on crystals that have gaps under 1.5 eV and no Pb or Bi, the electronic permittivity was up to 40% off.", "Our six compounds of Cu had electronic permittivities 15 to 38% too high.", "The indices and the reflectance, at normal incidence, hold well below the gap and above the vibrations, and the polarisability is by Clausius and Mossotti's relation. A single permittivity is a mean over directions, and the single index and the reflectance follow from the mean electronic permittivity. The principal indices are listed lowest first, and the birefringence is their spread.", "Tensors have x along a and y in the plane of a and b, and a Born tensor is that of the atom at its site's listed position, with a row for each direction of the field. An element's sites are numbered in the structure's order.", "The listed frequencies are harmonic, at Γ and transverse, with each degenerate set given once. Stability away from Γ wasn't calculated.", "The values leave out spin–orbit coupling.", "The remaining notes are on the crystal's structure and ground state.", "r²SCAN puts Cu's and Ag's filled d levels too high, so such a compound's gap is typically 0.6 to 1.1 eV too narrow, and can close.", "With spin–orbit coupling a gap in r²SCAN is usually too narrow, so it needn't be nearer the real one than the gap without."], "caution": "Some of these results are doubtful; see the notes after them.", "values": {"static_permittivity": 21.7, "electronic_permittivity": 10.1, "ionic_permittivity": 11.6, "refractive_index": 3.17, "principal_refractive_indices": [2.771, 3.357, 3.357], "birefringence": 0.586, "reflectance_below_the_gap": 0.271, "electronic_polarisability_Å3_per_formula_unit": 22.2, "static_permittivity_tensor": [[24.7, 0, 0], [0, 24.7, 0], [0, 0, 15.7]], "electronic_permittivity_tensor": [[11.3, 0, 0], [0, 11.3, 0], [0, 0, 7.68]], "born_charges_e": [{"site": "Na", "mean": 1.41, "tensor": [[1.05, 0, 0], [0, 1.05, 0], [0, 0, 2.13]]}, {"site": "Cu1", "mean": 1.44, "tensor": [[1.77, 0, 0], [0, 1.77, 0], [0, 0, 0.78]]}, {"site": "Cu2", "mean": 0.78, "tensor": [[0.91, 0, 0], [0, 0.91, 0], [0, 0, 0.51]]}, {"site": "Te", "mean": -2.2, "tensor": [[-2.32, 0, 0], [0, -2.32, 0], [0, 0, -1.97]]}], "infrared_active_frequencies_cm-1": [44, 62, 120, 148, 157, 176], "permittivity_that_each_adds": [1.33, 6.99, 1.89, 0.82, 0.05, 0.52], "other_optical_frequencies_cm-1": [30, 104, 142, 147], "highest_polar_longitudinal_frequency_cm-1": 203}, "structure": {"cell": {"a": 4.246, "c": 23.777}, "sites": [["Na", "3a", 0, 0, 0], ["Cu", "3b", 0, 0, 0.5], ["Cu", "6c", 0, 0, 0.1338], ["Te", "6c", 0, 0, 0.2458]], "relaxed_in": "r²SCAN", "starting_structure": "a calculated one from the Materials Project"}, "ground_state": {"method": "r²SCAN", "program": "dft", "energy_above_hull_meV_per_atom": 59, "magnetic_order": "none"}, "notes_on_the_results": {"notes": ["The k-mesh may be coarse for the vibrations. It wasn't refined further, since a small error in their forces would change the static permittivity by under 4%.", "The least direct gap is only 0.62 eV in r²SCAN, whose gaps are usually too narrow, so the electronic permittivity and the figures that grow with it may be too large. In our tests r²SCAN's ε∞ was 7% above measurement in GaAs, but 29% in Cu₂O, whose band edge has d states.", "Of the 11.6 that the ions add to the mean permittivity, 6.99 comes from the vibration at 62 cm⁻¹ (kinetic energy 61% Cu and 31% Te), 1.89 from that at 120 cm⁻¹ (85% Na) and 1.33 from that at 44 cm⁻¹ (93% Cu). The polar vibrations' mean frequency, weighted by what each adds and taken over inverse squares, is 66 cm⁻¹.", "The lowest optical vibration's kinetic energy is 78% Te and 22% Cu, and the highest one's 84% Na and 15% Cu.", "The structure's symmetry forbids piezoelectricity.", "The remaining notes are on the crystal's structure and ground state.", "The crystal's relaxation began in space group R3m with 6 atoms in the primitive cell, and ended within 0.03 Å of the higher symmetry of space group R-3m.", "Another structure of this formula, one from Alexandria in space group C2/m, lies 24 meV per atom below the crystal."]}, "run_times": {"this_property": ["r²SCAN DFPT Γ-point phonons, permittivity and Born charges with their ground state (6 atoms, 392 k-points, further k-points of its own for the field's response): 5.4 min on 4 vCPUs (AMD EPYC 9R14)."]}}